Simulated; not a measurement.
{"formula": "TiCuZnSn", "space_group": "Pmmm", "property": "plasma frequency and Fermi velocity", "method": {"name": "r²SCAN", "program": "The DFT code and BoltzTraP2 26.3.1", "known_error": "In our tests on 28 metals, its plasma frequencies missed the measured ones by 13% in the median and were mostly too high, most of all in the magnets Fe and FeSn, at 1.7 and 2.6 times the measured."}, "notes": ["BoltzTraP2 interpolated the bands from 510 irreducible k-points. The sums over the Fermi surface are at 300 K, without spin–orbit coupling. The plasma frequency is Drude's, unscreened. All electrons are taken to have one mean free path λ, which isn't calculated. Correlations that make electrons heavier are left out."], "values": {"plasma_frequency_eV": 4.39, "rms_fermi_velocity_1e5_m_per_s": 5.42, "resistivity_times_mean_free_path_1e-16_ohm_m2": 14.9, "lowest_plasma_frequency_eV": 4.01, "highest_plasma_frequency_eV": 4.73, "resistivity_times_mean_free_path_along_best_axis_1e-16_ohm_m2": 12.8, "resistivity_times_mean_free_path_along_worst_axis_1e-16_ohm_m2": 18.2}, "structure": {"cell": {"a": 3.905, "b": 4.011, "c": 4.057}, "sites": [["Ti", "1a", 0, 0, 0], ["Cu", "1g", 0, 0.5, 0.5], ["Zn", "1d", 0.5, 0, 0.5], ["Sn", "1f", 0.5, 0.5, 0]], "relaxed_in": "r²SCAN", "starting_structure": "a calculated one from the Alexandria database"}, "ground_state": {"method": "r²SCAN", "program": "dft", "energy_above_hull_meV_per_atom": 45, "magnetic_order": "none"}, "notes_on_the_results": {"notes": ["The plasma frequency is 4.73 eV along a, 4.41 along b and 4.01 along c, with a root mean square of 4.39. On their own k-mesh, these sums have 0.40 states per eV and atom at the Fermi level.", "The resistivity times λ is 12.8 × 10⁻¹⁶ Ω m² along a, 14.7 along b and 18.2 along c, with a harmonic mean of 14.9."]}, "run_times": {"this_property": ["r²SCAN single point with band energies, 3 runs (4 atoms, 686 k-points): from 12 s (bands at 510 k-points) to 30 s (bands at 320 k-points) on 4 vCPUs, summing to 63 s.", "BoltzTraP2, band interpolation and Boltzmann transport, 2 runs (4 atoms, 3 bands): 5 s (200 irreducible k-points) and 5 s (510 irreducible k-points) on 4 vCPUs (AMD EPYC).", "Together these used 4.9 vCPU-minutes."]}}